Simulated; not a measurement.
{"material": "amorphous Y₅₇Si₂₉Al₁₄ oxide", "family": "amorphous high-κ oxides", "design": {"base": "Y", "second": "Si", "second_percent": 29, "third": "Al", "third_percent": 14, "fourth": null, "fourth_percent": 0, "nitrogen": 0}, "nominal_atomic_percent": {"Al": 5.29, "O": 62.19, "Si": 10.96, "Y": 21.55}, "method": "One cell of this glass, which learned potentials quenched from the melt and DFT then relaxed. One cell's values scatter about the glass's. Springs kept the hot anions from pairing. So fast a quench leaves more disorder than a real glass has, and the composition may really crystallise or unmix. VASP then calculated the cells in r²SCAN+rVV10 at one k-point, without spin. A cell counts as relaxed if no force is over 0.15 eV/Å. A learned potential proposes how the ions follow a strain or a field, and directions in which it slides are pinned. That can leave one cell's modulus a fifth too high. The moduli are Voigt's averages, an upper bound. Neighbours are counted within 1.32 times the cation's usual distance to its three nearest anions, and their means are over the cations. The mean bond length averages each kind of bond's median. The formation energy is from the elements' crystals and molecules, whose runs had their own cutoff and k-meshes, with no correction. The electrons' responses are plain r²SCAN's. The spectrum is of independent electrons on a finer mesh, with the empty bands raised by HSE06's shift. Tauc's line is fitted where α is 30,000 to 200,000 per cm, and no gap is given where it ends well below the cells' lowest transitions. The index is at 633 nm, from ε∞ in a finite field, with that spectrum's dispersion.", "check_against_measurements": {"summary": "Against measurements on dense films and bulk glasses of oxides and oxynitrides, this method's mean error, and its root-mean-square error in a change, were: density 1% low and 5% (45 cases); Young's modulus 18% low and 21% (29 cases); index 1% high and 3% (34 cases); dielectric constant κ 3% low and 37% (76 cases); Tauc gap 13% low and 23% (31 cases, and 1 with no value). Over amorphous materials of all sorts, they were 1% high and 2% for 50 bond lengths, and 1% high and 13% for 53 coordination numbers. No formation energy or thermal conductivity was compared.", "properties": {"density": {"bar": "met", "least_change_taken_as_resolved": "12%"}, "Young's modulus": {"bar": "missed, with an error in a change of 21% (23% among films), against a bar of 11% and 64% for predicting no change", "least_change_taken_as_resolved": "26%"}, "refractive index": {"bar": "missed, with an error in a change of 4.1% among films, against a bar of 3.5% and 19% for predicting no change", "least_change_taken_as_resolved": "7%"}, "dielectric constant κ": {"bar": "missed, with an error in a change of 37% (45% among films), against a bar of 15% and 90% for predicting no change", "least_change_taken_as_resolved": "57%"}, "Tauc gap": {"bar": "missed, with an error in a change of 23%, against a bar of 9% and 39% for predicting no change", "least_change_taken_as_resolved": "26%"}, "mean bond length": {"bar": "missed, with an error in a change of 2.7% among films, against a bar of 2% and 22% for predicting no change", "least_change_taken_as_resolved": "4%"}, "mean coordination number": {"bar": "missed, with an error in a change of 13% (15% among films), against a bar of 10% and 69% for predicting no change", "least_change_taken_as_resolved": "17%"}}}, "atoms_in_the_cell": {"Al": 6, "O": 64, "Si": 11, "Y": 22}, "density_g_per_cm3": 4.209, "youngs_modulus_gpa": 108.372, "mean_coordination": 5.462, "mean_bond_length_angstrom": 2.116, "formation_energy_ev_per_atom": -3.535, "static_dielectric_constant": 11.366, "refractive_index": 1.811, "tauc_gap_ev": 5.858, "bulk_modulus_gpa": 94.401, "shear_modulus_gpa": 41.405, "electronic_dielectric_constant": 3.211, "hse06_gap_between_levels_at_gamma_ev": 5.245, "failures": [], "structure_from_the_learned_potential": {"cubic_cell_side_angstrom": 11.104, "positions_angstrom": {"Al": [[3.602, 2.35, 2.203], [9.422, 5.725, 5.044], [9.091, 4.198, 8.885], [7.049, 7.665, 9.282], [5.182, 0.886, 0.019], [1.17, 2.719, 10.907]], "O": [[6.129, 9.893, 4.232], [7.874, 9.266, 6.589], [5.134, 1.561, 5.212], [8.237, 2.174, 4.692], [0.323, 2.38, 3.766], [2.422, 9.665, 1.912], [1.399, 2.268, 9.187], [1.316, 4.692, 3.239], [0.514, 10.855, 8.518], [0.967, 10.952, 11.076], [10.518, 3.725, 8.04], [4.224, 10.548, 10.888], [0.88, 4.477, 0.164], [6.85, 0.838, 10.52], [3.745, 9.309, 4.289], [7.966, 4.808, 4.597], [10.529, 4.396, 5.071], [1.847, 3.841, 5.764], [3.707, 3.363, 3.701], [6.084, 6.548, 8.345], [8.725, 10.051, 4.212], [3.34, 4.494, 9.655], [5.72, 7.5, 5.198], [2.926, 0.691, 7.707], [0.143, 8.788, 10.069], [6.383, 0.708, 7.781], [2.129, 6.961, 10.789], [8.407, 3.087, 10.135], [9.672, 0.176, 1.99], [4.999, 1.296, 1.691], [2.223, 2.123, 1.09], [9.589, 6.949, 3.837], [4.578, 2.202, 10.086], [6.273, 9.219, 9.201], [5.096, 4.251, 5.691], [2.955, 0.842, 3.307], [7.084, 7.196, 10.956], [1.617, 9.821, 5.825], [9.674, 5.949, 1.382], [0.638, 1.415, 6.627], [0.088, 9.994, 3.576], [9.012, 0.602, 6.876], [1.496, 6.955, 5.318], [9.524, 10.954, 10.13], [10.781, 2.208, 0.636], [8.498, 3.43, 2.222], [0.589, 7.347, 2.051], [4.563, 6.964, 0.444], [9.063, 5.603, 9.872], [10.441, 8.567, 6.803], [3.137, 6.066, 7.286], [0.615, 6.25, 8.395], [5.915, 4.331, 10.352], [3.276, 6.757, 3.192], [6.041, 8.81, 1.825], [8.656, 8.093, 8.684], [8.662, 6.65, 6.363], [6.733, 6.388, 2.158], [4.032, 3.896, 1.088], [4.809, 9.903, 6.453], [3.149, 8.675, 8.788], [9.308, 8.626, 2.078], [7.834, 3.885, 7.586], [6.211, 3.263, 3.462]], "Si": [[5.984, 7.373, 1.072], [9.694, 10.017, 2.936], [4.41, 3.758, 10.625], [7.784, 3.399, 3.722], [8.917, 8.129, 7.078], [1.39, 1.07, 8.051], [5.084, 9.003, 5.153], [5.032, 3.051, 4.578], [0.864, 3.738, 4.487], [11.029, 10.385, 9.992], [10.137, 7.19, 2.318]], "Y": [[2.704, 5.77, 1.422], [6.582, 2.553, 8.96], [7.93, 10.499, 8.645], [1.614, 4.432, 7.977], [11.059, 6.575, 10.371], [3.14, 0.255, 5.469], [7.723, 5.08, 0.434], [1.526, 7.898, 7.227], [1.031, 0.55, 2.107], [3.16, 5.582, 5.004], [1.804, 8.371, 3.727], [10.677, 10.49, 5.846], [3.98, 6.638, 9.233], [6.596, 5.577, 6.513], [4.54, 10.37, 8.582], [9.737, 2.588, 6.395], [4.412, 10.331, 2.359], [7.344, 8.129, 3.567], [8.761, 1.408, 0.463], [10.75, 3.941, 1.943], [7.101, 0.303, 5.614], [2.362, 9.114, 10.932]]}}, "structure_relaxed_by_dft": {"cubic_cell_side_angstrom": 11.083, "positions_angstrom": {"Al": [[3.593, 2.351, 2.203], [9.427, 5.716, 5.037], [9.065, 4.193, 8.862], [7.047, 7.636, 9.272], [5.178, 0.883, 0.029], [1.158, 2.712, 10.877]], "O": [[6.117, 9.856, 4.237], [7.836, 9.231, 6.572], [5.129, 1.544, 5.193], [8.235, 2.162, 4.673], [0.348, 2.36, 3.74], [2.416, 9.651, 1.919], [1.387, 2.265, 9.164], [1.326, 4.685, 3.225], [0.508, 10.833, 8.489], [0.973, 10.938, 11.047], [10.502, 3.733, 8.027], [4.225, 10.519, 10.889], [0.863, 4.47, 0.146], [6.832, 0.829, 10.483], [3.732, 9.291, 4.287], [7.97, 4.805, 4.584], [10.52, 4.374, 5.047], [1.858, 3.829, 5.755], [3.699, 3.362, 3.7], [6.086, 6.517, 8.338], [8.699, 10.018, 4.205], [3.328, 4.487, 9.637], [5.686, 7.463, 5.199], [2.922, 0.694, 7.689], [0.138, 8.768, 10.045], [6.364, 0.702, 7.758], [2.121, 6.935, 10.742], [8.389, 3.078, 10.103], [9.643, 0.187, 1.99], [5.0, 1.305, 1.697], [2.216, 2.135, 1.084], [9.595, 6.941, 3.832], [4.56, 2.188, 10.074], [6.255, 9.184, 9.189], [5.088, 4.226, 5.705], [2.952, 0.85, 3.295], [7.07, 7.178, 10.948], [1.616, 9.801, 5.815], [9.651, 5.94, 1.37], [0.631, 1.422, 6.605], [0.085, 9.972, 3.566], [8.993, 0.593, 6.874], [1.486, 6.928, 5.315], [9.501, 10.939, 10.108], [10.755, 2.201, 0.635], [8.488, 3.427, 2.211], [0.603, 7.328, 2.034], [4.538, 6.987, 0.455], [9.02, 5.601, 9.842], [10.419, 8.561, 6.778], [3.149, 6.066, 7.267], [0.61, 6.25, 8.363], [5.902, 4.323, 10.336], [3.279, 6.756, 3.189], [6.051, 8.804, 1.838], [8.65, 8.077, 8.673], [8.652, 6.633, 6.348], [6.711, 6.37, 2.168], [4.02, 3.896, 1.095], [4.788, 9.875, 6.459], [3.14, 8.671, 8.778], [9.292, 8.609, 2.06], [7.825, 3.868, 7.557], [6.202, 3.268, 3.459]], "Si": [[5.972, 7.367, 1.082], [9.667, 9.999, 2.927], [4.397, 3.748, 10.609], [7.778, 3.397, 3.712], [8.901, 8.111, 7.063], [1.383, 1.072, 8.029], [5.065, 8.976, 5.16], [5.027, 3.043, 4.575], [0.882, 3.72, 4.471], [11.007, 10.365, 9.969], [10.125, 7.178, 2.305]], "Y": [[2.686, 5.768, 1.419], [6.561, 2.549, 8.93], [7.907, 10.48, 8.637], [1.618, 4.436, 7.962], [11.019, 6.565, 10.336], [3.133, 0.262, 5.455], [7.704, 5.062, 0.44], [1.53, 7.898, 7.221], [1.026, 0.557, 2.105], [3.173, 5.578, 4.993], [1.797, 8.358, 3.727], [10.659, 10.483, 5.831], [3.976, 6.637, 9.218], [6.581, 5.572, 6.496], [4.533, 10.36, 8.579], [9.705, 2.59, 6.391], [4.409, 10.309, 2.361], [7.333, 8.095, 3.583], [8.732, 1.408, 0.459], [10.73, 3.935, 1.936], [7.092, 0.296, 5.601], [2.358, 9.086, 10.925]]}}, "run_times": ["melt and quench on the learned potential PET-MAD-S 1.6 (with VASP's single points, to correct its pressure), 6 runs (98 to 103 atoms): 4,275 to 8,109 s each on 4 vCPUs (AMD EPYC, Intel Xeon).", "r²SCAN+rVV10 relaxation in VASP, 6 runs (98 to 103 atoms): 344 to 2,170 s each on 16 vCPUs (AMD EPYC).", "r²SCAN response to a field in VASP, 4 runs (98 to 103 atoms): 2,035 to 2,442 s each on 16 vCPUs (AMD EPYC, Intel Xeon).", "r²SCAN+rVV10 force constants in VASP, 4 runs (98 to 103 atoms): 468 to 758 s each on 16 vCPUs (AMD EPYC, Intel Xeon).", "r²SCAN+rVV10 elastic constants in VASP, 6 runs (98 to 103 atoms): 618 to 1,063 s each on 16 vCPUs (AMD EPYC).", "HSE06 levels in VASP, 4 runs (98 to 103 atoms): 180 to 297 s each on 16 vCPUs (AMD EPYC).", "r²SCAN optical spectrum in VASP, 4 runs (98 to 103 atoms): 568 to 1,059 s each on 16 vCPUs (AMD EPYC, Intel Xeon)."]}